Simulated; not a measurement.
{"formula": "Ag2MnFe2(PO4)3", "space_group": "C2/c", "property": "magnetic ground state among collinear orders", "method": {"name": "r²SCAN+U (U = 1.7 eV on Mn and 2.5 eV on Fe)", "program": "dft", "known_error": "On oxides and halides with a U in our tests, it told rightly whether a magnet has a net moment or is an antiferromagnet in 158 of 184, missed measured ordered moments by 0.3 μB on average, and gave an order to 10 of 11 that really have none. Its competing phases and elements may have used any of our builds. Put on one zero, their energies agreed within 0.13 meV per atom in nine of ten, but about one magnetic run in fifty ended in another state."}, "notes": ["The moments are spins alone, and a site's is that within a sphere whose radius is about 0.4 of its atom's shortest bond.", "A label such as O2 counts that element's sites, in the structure's order.", "In our tests on oxides, the gap in r²SCAN with a U missed measured ones by 0.5 eV on average, and was about as often too wide as too narrow."], "caution": "Some of these results are doubtful; see the notes after them.", "structure": {"cell": {"a": 12.056, "b": 12.627, "c": 6.536, "beta": 114.04}, "sites": [["Ag", "4a", 0, 0, 0], ["Ag", "4e", 0, 0.4923, 0.25], ["Mn", "4e", 0, 0.7668, 0.25], ["Fe", "8f", 0.2211, 0.3369, 0.6242], ["P", "4e", 0, 0.2141, 0.25], ["P", "8f", 0.2363, 0.3916, 0.1184], ["O", "8f", 0.0442, 0.2841, 0.4631], ["O", "8f", 0.102, 0.1412, 0.2504], ["O", "8f", 0.1289, 0.1026, 0.8334], ["O", "8f", 0.1643, 0.3361, 0.8903], ["O", "8f", 0.1784, 0.4978, 0.6061], ["O", "8f", 0.2222, 0.3259, 0.3071]], "relaxed_in": "r²SCAN+U (U = 1.7 eV on Mn and 2.5 eV on Fe)", "starting_structure": "a calculated one from the Materials Project"}, "values": {"magnetic_order": "antiferromagnetic", "kind_of_order_is_decided_in_this_method": true, "net_moment_μB_per_formula_unit": 0.0, "site_moments_μB": {"Mn": [4.29, -4.29], "Fe": [3.75, -3.75], "O2": [0.05, -0.05], "O5": [0.04, -0.04], "O6": [0.08, -0.08]}, "list_of_orders": [{"order": "the ground state's order (spins opposed in none of the Fe–Fe pairs at 2.98 Å, all of the Fe–Mn pairs at 3.36 Å, none at 4.20 Å and all of the Mn–Mn pairs at 5.58 Å)", "energy_meV_per_magnetic_atom": -6.5}, {"order": "spins opposed in none of the Fe–Fe pairs at 2.98 Å, none of the Fe–Mn pairs at 3.36 Å, all at 4.20 Å and all of the Mn–Mn pairs at 5.58 Å", "energy_meV_per_magnetic_atom": -5.9}, {"order": "spins opposed in none of the Fe–Fe pairs at 2.98 Å, half of the Fe–Mn pairs at 3.36 Å, half at 4.20 Å and all of the Mn–Mn pairs at 5.58 Å", "energy_meV_per_magnetic_atom": -5.1}, {"order": "Fe opposed to Mn (spins opposed in none of the Fe–Fe pairs at 2.98 Å, all of the Fe–Mn pairs at 3.36 Å, all at 4.20 Å and none of the Mn–Mn pairs at 5.58 Å)", "energy_meV_per_magnetic_atom": -2.7}, {"order": "parallel spins", "energy_meV_per_magnetic_atom": 0}, {"order": "spins opposed in all of the Fe–Fe pairs at 2.98 Å, half of the Fe–Mn pairs at 3.36 Å, half at 4.20 Å and all of the Mn–Mn pairs at 5.58 Å", "energy_meV_per_magnetic_atom": 75}]}, "ground_state": {"method": "r²SCAN+U", "program": "dft", "energy_above_hull_meV_per_atom": 4}, "notes_on_the_results": {"notes": ["By their coarse meshes of k-points, the list's energies can be several meV off.", "Spins are parallel out to 2.98 Å, and opposed in all of the Fe–Mn pairs at 3.36 Å and in none at 4.20 Å.", "This is the lowest state found from 23 collinear starts. The list's distances and energies, per Mn or Fe atom, are from rougher runs with fewer k-points, on the structure relaxed from parallel spins. With the full k-points, and relaxed only where that promised a gain, this state lies 6.5 meV per Mn or Fe atom below parallel spins. Relaxing this order promised next to no gain, so its structure is the one to which the parallel start relaxed. The list leaves out further states, from −4.9 up. In the list, the state at +75 is a metal."]}}